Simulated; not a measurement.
{"formula": "HfCr4Al", "space_group": "F-43m", "property": "electric field gradients and quadrupole couplings", "method": {"name": "r²SCAN", "program": "dft", "known_error": "In our tests on 74 crystals, none a known magnet or with a U, 83 quadrupole couplings lay typically 10% from the measured ones, but small ones can be far off, and in four salts with nearly degenerate d orbitals Fe's Mössbauer splittings were mostly 1.6 to 3 times too large."}, "notes": ["The gradients are for atoms at rest. Vzz is the tensor's principal value of largest size. A coupling is the size of eQVzz/h, for the isotope's tabulated quadrupole moment Q (Stone, IAEA, INDC(NDS)-0833, 2021).", "Spin–orbit coupling is left out, which can move the gradients at and beside Hf. In our tests it moved some heavy elements' by next to nothing, and Bi's in Bi₂Se₃ by over half.", "The gradients are those of the magnetic state, whose order, uneven filling of the orbitals or slight distortion can give a site a gradient or an asymmetry that the structure's symmetry forbids. Where it makes a site's atoms differ, the largest is given. An NQR line leaves out the hyperfine field of that order, which would split it.", "The remaining notes are on the crystal's structure and ground state.", "r²SCAN puts the magnetic metals Cr, Fe and Co too low in energy beside many of their compounds, so one that has been made can seem unstable, most of all where that element is among its competing phases.", "r²SCAN can give a metal moments that are too large, or that the real one lacks, and can choose the wrong order."], "caution": "Some of these results are doubtful; see the notes after them.", "structure": {"cell": {"a": 7.158}, "sites": [["Hf", "4a", 0, 0, 0], ["Cr", "16e", 0.6245, 0.6245, 0.6245], ["Al", "4c", 0.25, 0.25, 0.25]], "relaxed_in": "r²SCAN", "starting_structure": "a calculated one from the Alexandria database"}, "values": {"sites": {"Hf": {"Vzz_1e21_V_per_m2": 3.45, "asymmetry": 0.69, "isotope": "177Hf", "quadrupole_coupling_size_MHz": 281, "highest_NQR_line_MHz": 57.2}, "Cr": {"Vzz_1e21_V_per_m2": -3.29, "asymmetry": 0.74, "Vzz_axis": "at 20° to its shortest bond (to Cr)", "isotope": "53Cr", "quadrupole_coupling_size_MHz": 11.9, "highest_NQR_line_MHz": 6.49}, "Al": {"Vzz_1e21_V_per_m2": -0.42, "asymmetry": 0.53, "isotope": "27Al", "quadrupole_coupling_size_MHz": 1.49, "highest_NQR_line_MHz": 0.427}}}, "ground_state": {"method": "r²SCAN", "program": "dft", "energy_above_hull_meV_per_atom": 289, "magnetic_order": "antiferromagnetic"}, "notes_on_the_results": {"notes": ["By Löwdin's projections, Cr's d orbitals hold 5.11 electrons, and dxy + dx²−y² − (dxz + dyz)/2 − dz² is −0.10, with z along the axis of Vzz. These counts move charge from anions to cations, so they compare only between sites with like neighbours, and to about 0.03 electron. A positive imbalance makes Vzz more positive, but uneven p orbitals, which aren't counted, often outweigh it.", "At Hf and Al, a coarser mesh of k-points may change the gradient by up to a quarter, or by 0.04 × 10²¹ V/m² where it is small.", "The remaining notes are on the crystal's structure and ground state.", "In its magnetic order, a distortion strains the crystal by up to 2.1% and shifts atoms by up to 0.09 Å, which is averaged out in the structure that is given."]}, "run_times": {"this_property": ["r²SCAN single point with electric field gradients, 2 runs (12 atoms, spin-polarised): 46 s (500 k-points) and 2.0 min (972 k-points) on 16 vCPUs (Intel Xeon).", "r²SCAN single point (12 atoms, 500 k-points, spin-polarised): 38 s on 16 vCPUs (AMD EPYC).", "Together these used 54 vCPU-minutes."]}}